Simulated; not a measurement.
{"defect": "interstitial O", "place": "0.8 Å into the Si from interface 2, Si(001) under Si₄O₅N₂", "stack": "Si₄O₅N₂ on Si(001)", "series": ["interstitial O in a stack of Si₄O₅N₂ on Si(001), by its depth at interface 2, Si(001) under Si₄O₅N₂"], "model": "The clean cell has 236 atoms and is 11.5 × 11.5 Å in the plane. It repeats 18 Å of Si and 11 Å of amorphous Si₄O₅N₂, with no vacuum. In the plane the Si has r²SCAN's lattice constant (a = 5.444 Å). The film is one small, fully bonded network of about 2.4 g/cm³, which stands in for the glass. The channel's atoms with one, two and three bonds to O or N number 4, 4 and 1 at interface 1, and 4, 5 and 3 at interface 2. The cell is one of 48 networks that were annealed by switching bonds under a model of springs, with six H atoms on chosen sorts of site. The learned potential PET-MAD relaxed the lowest, and r²SCAN chose among eight for a low energy, a clean gap, a small field in the channel and a usual density. The cell was aged until 47 anneals and pushes with PET-MAD proposed nothing that r²SCAN put 0.01 eV lower. r²SCAN then relaxed its atoms and its period. A real interface has many local structures, and this is only one.", "method": "Plane-wave PAW DFT in our DFT code, with waves that fade out about a cutoff of 510 eV and end at 561, the one k-point (¼, ¼, ¼) and 0.01 eV of Gaussian smearing. The meta-GGA r²SCAN and the screened hybrid HSE06 each relaxed all the atoms, at a fixed lattice. The learned potential PET-MAD, which knows no charge, relaxed 124 starts near this site and proposed 20 forms. Rough neutral single points, and then the relaxed states' orbitals, suggested which charges could be stable with the Fermi level between about -1.6 and 2.7 eV on HSE06's scale below. No charge past ±4 was tried, nor past ±2 in a cell that differs from the clean one only by an O atom or an added H. r²SCAN relaxed the likeliest forms, and some that were built by rule, with the charge +2, +1 or 0. In each charge that it held, it also relaxed any new form among the lowest two that another learned potential found from those forms and 32 or more distortions. That search had two rounds, whose starts and forms are counted together, repeats included. The second had more and other distortions, and handed up to twice as many forms to r²SCAN. HSE06 relaxed the lowest of them and further starts, with the charge +1 or 0. Each charge's lowest state was then solved again, in every functional, with a free spin and a search for lower electronic states. A charge counts only if it stays at the defect. Its periodic images are removed by this study's own solution of Komsa and Pasquarello's model, with a Gaussian charge and a fitted dipole between layers of calculated permittivity, lined up at the far atoms. As a check, HSE06 relaxed each state again in a cell of twice the area, without that search. A layer's band edges are calculated apart, in the same functional on a k-mesh, and lined up by the potential at its inner atoms. They are the bulk material's, and lack a thin layer's confinement, though a monolayer's are those of the lone sheet. A crystal's have r²SCAN's shift from spin–orbit coupling, which nothing else has, and a glass's lie in the tails of its bands. No energy has vibrations or temperature.", "known_errors": "Against 10 measured levels of dangling bonds at Si and SiC under SiO₂, HSE06 was 0.58 eV off on average (28% of the gap). That failed our check, as it did no better between like cases than predicting no change. On Si its +1/0 levels were on average 0.31 eV too low (28%), and its 0/−1 levels 0.13 eV too high (12%). On SiC those of a C adatom over a second-layer C, which may not be the measured centre, were 2.01 eV too high (62%). Against 46 measured levels of main-group defects in bulk crystals, placed in the middle of such stacks' channels, HSE06 gave a value for 43, and was 0.13 eV off on average (7% of the gap). That missed our marks, but beat predicting no change between like cases. Against 24 measured levels of transition metals placed likewise, HSE06 was 0.18 eV off on average (13% of the gap). That passed our check. Against 9 measured levels in insulators, which are less surely assigned, HSE06 gave a value for 7, and was 0.54 eV off on average (8% of the insulator's calculated gap), mostly too low. That missed our marks, but beat predicting no change between like cases. Against 36 measured valence offsets at insulators, HSE06 was 0.73 eV off on average (36% of their size), mostly too low. That missed our marks, but beat predicting no change between like cases. HSE06's isotropic hyperfine couplings were a median of 22% from 9 measured ones. That missed our marks, but beat predicting no change between like cases. A 4×4 k-mesh moved r²SCAN's formation energies of seven defects by up to 0.03 eV (about 1%) in a stack on Si that is 12 Å wide, and a Si vacancy's by 0.18 eV (about 5%) in one of 11 Å. The search for forms had one round unless the method says two, and it can miss a lower one, above all in a glass. After one round, a harder search put some charge over 0.1 eV lower in r²SCAN in 18 of 70 random defects, by 0.55 eV on average (19% of those formation energies) and up to 1.3. After two, a third round did so in 8 of 50 others, by 0.47 eV on average (23% of those formation energies) and up to 1.0. A state with fewer than two unpaired electrons had our DFT code's light search for lower electronic states, and its standard one lowered none of 180 such states. In 139 defects, VASP's r²SCAN levels on the same structures differed by 0.02 eV on average (0.8% of the first layer's HSE06 gap).", "notes": ["In HSE06's charge 0 the added atom has displaced one of the stack's own, which leaves O193 as the interstitial. ", "None of the other charges that were tried gave HSE06 a deep level in that range. This cell can't show a shallow level.", "The defect may have further levels in its own layer's wider gap, since a charge whose orbital lies in the bands of Si can't be kept on it here."], "conventions": "Edges, levels and orbitals count from each functional's own valence edge of Si, where that layer comes nearest to the defect. A formation energy has the Fermi level there, and exchanges atoms with O₂ molecules. Atoms keep their numbers in the clean stack. The near atoms' places count from the defect's centre, with z across the layers. Each is at its periodic image nearest that, so a bond may cross the cell's edge. An IAO charge is an atom's charge in our DFT code's intrinsic atomic orbitals.", "band_edges_eV": {"HSE06": {"Si": {"valence": 0.0, "conduction": 1.13}, "amorphous Si₄O₅N₂": {"valence": -2.23, "conduction": 3.77}}, "HISS": {"Si": {"valence": 0.0, "conduction": 1.41}, "amorphous Si₄O₅N₂": {"valence": -2.56, "conduction": 4.3}}, "TASK": {"Si": {"valence": 0.0, "conduction": 1.0}, "amorphous Si₄O₅N₂": {"valence": -2.15, "conduction": 4.47}}, "r²SCAN": {"Si": {"valence": 0.0, "conduction": 0.76}, "amorphous Si₄O₅N₂": {"valence": -1.82, "conduction": 3.21}}, "G₀W₀ from HSE06, in the bulk crystal, on HSE06's scale, with no like correction to the defect's levels": {"known_error": "G₀W₀'s edges aren't shown to be better than the hybrids'. It has no vertex terms or vibrations, its gap of Si is 1.41 eV, or 26% over the 1.12 measured at room temperature, and a start from r²SCAN made seven crystals' gaps 6 to 15% narrower.", "Si": {"valence": -0.55, "conduction": 0.86}}}, "lowest held charges as the Fermi level rises through the gap of Si": {"HSE06": ["0"], "HISS": ["0"], "TASK": ["0"], "r²SCAN": ["0"]}, "charge_states": [{"charge": "0", "formation_energy_eV": {"HSE06": -3.9, "HISS": -4.24, "r²SCAN": -4.06}, "in_HSE06": {"net_spin_moment_mu_B": 0, "atoms": [{"atom": "O237", "bonds_angstrom": {"Si156": 1.611, "Si7": 1.618}, "bond_angles_degrees": [139.9], "iao_charge": -0.9}, {"atom": "Si7", "bonds_angstrom": {"O201": 1.594, "O193": 1.601, "O237": 1.618, "Si17": 2.346}, "bond_angles_degrees": [100.8, 108.4, 108.6, 108.9, 114.5, 115.4], "iao_charge": 1.47, "iao_charge_in_the_clean_stack": 1.08}, {"atom": "Si18", "bonds_angstrom": {"O193": 1.634, "Si21": 2.368, "Si9": 2.402, "Si27": 2.426}, "bond_angles_degrees": [95.5, 103.5, 103.6, 106.7, 118.9, 129.6], "iao_charge": 0.48, "iao_charge_in_the_clean_stack": -0.18}, {"atom": "Si156", "bonds_angstrom": {"O237": 1.611, "O220": 1.634, "N130": 1.745, "Si6": 2.275}, "bond_angles_degrees": [99.9, 106.5, 110.9, 111.5, 112.4, 114.9], "iao_charge": 1.38, "iao_charge_in_the_clean_stack": 1.38}, {"atom": "O193", "bonds_angstrom": {"Si7": 1.601, "Si18": 1.634}, "bond_angles_degrees": [150.0], "iao_charge": -0.9, "iao_charge_in_the_clean_stack": -0.89}], "new_bonds_angstrom": {"Si7–O237": 1.62, "Si18–O193": 1.63, "Si156–O237": 1.61}, "broken_bonds_angstrom": {"Si7–Si18": 3.12, "Si156–O193": 3.4}, "largest_move_of_a_host_atom_angstrom": {"within 5 Å": 2.28, "beyond": 0.19}, "included_correction_for_periodic_images_eV": 0.0, "near_atoms_angstrom": {"O237": [0.0, 0.0, 0.0], "Si156": [-1.28, -0.86, -0.46], "Si7": [1.37, -0.17, 0.85], "O201": [2.46, 0.07, -0.29], "O193": [1.48, -1.69, 1.35], "O220": [-0.84, -2.32, -1.05], "N130": [-2.27, 0.04, -1.58], "O221": [-1.04, 2.42, -0.97], "Si153": [-1.6, 1.51, -2.2], "Si6": [-2.69, -0.93, 1.33], "Si162": [0.3, 3.14, -0.41], "N123": [1.55, 2.54, -1.42], "Si17": [1.54, 1.24, 2.72], "O121": [-2.69, 1.81, 1.12], "N145": [-0.22, 1.32, -3.19], "Si14": [-2.39, 1.01, 2.56], "Si8": [1.6, 3.17, 1.52], "Si18": [1.73, -2.77, 2.55], "Si27": [-0.29, -2.61, 3.88], "Si9": [2.49, -4.54, 1.11], "Si21": [3.55, -2.44, 4.02]}}, "change of HSE06's formation energy in a cell of twice the area, eV": 0.0, "higher_forms_without_the_electronic_search": {"r²SCAN": [{"eV_higher": 0.32, "net_spin_moment_mu_B": 0, "new_bonds_angstrom": {"Si7–O237": 1.62, "Si17–O193": 1.65, "Si156–O237": 1.62}, "broken_bonds_angstrom": {"Si7–Si17": 3.09, "Si156–O193": 4.22}}, {"eV_higher": 0.56, "net_spin_moment_mu_B": 0, "new_bonds_angstrom": {"Si7–O237": 1.63, "Si17–O193": 1.64, "Si156–O237": 1.61}, "broken_bonds_angstrom": {"Si7–Si17": 3.09, "Si156–O193": 3.58}}, {"eV_higher": 0.65, "net_spin_moment_mu_B": 0, "new_bonds_angstrom": {"Si6–O193": 1.62, "Si7–O237": 1.67, "Si156–O237": 1.62}, "broken_bonds_angstrom": {"Si6–Si156": 2.96, "Si7–O193": 2.84}}, {"eV_higher": 1.01, "net_spin_moment_mu_B": 0, "new_bonds_angstrom": {"Si7–O237": 1.63, "Si18–O193": 1.64, "Si21–O193": 1.64, "Si156–O237": 1.62}, "broken_bonds_angstrom": {"Si7–O193": 2.94, "Si18–Si21": 3.14, "Si156–O193": 5.38}}, {"eV_higher": 1.67, "net_spin_moment_mu_B": 0, "new_bonds_angstrom": {"Si7–O237": 1.64, "Si17–O193": 1.63, "Si26–O193": 1.64, "Si156–O237": 1.62}, "broken_bonds_angstrom": {"Si7–O193": 2.87, "Si17–Si26": 3.06, "Si156–O193": 4.51}}, {"eV_higher": 3.62, "net_spin_moment_mu_B": 0, "new_bonds_angstrom": {"Si153–O237": 1.96, "Si156–O237": 1.56}, "broken_bonds_angstrom": {"Si6–Si156": 3.28}}]}}], "charges_tried_and_not_held": {"HSE06": {"+1": "a hole lay in the stack's own filled states, wholly or in part"}, "r²SCAN": {"+2": "a hole lay in the stack's own filled states, wholly or in part", "+1": "a hole lay in the stack's own filled states, wholly or in part"}}, "agreement_of_the_functionals": {"formation_energies_of_one_sign": "1 of 1"}, "run_times": ["r²SCAN relaxation in our DFT code, 8 runs (236 to 237 atoms): 60 to 710 s each on 16 vCPUs (AMD EPYC, Intel Xeon).", "search of the defect's forms with the learned potential PET-MAD, 2 runs (237 atoms): 606 to 791 s each on 16 vCPUs (AMD EPYC).", "r²SCAN single point with a search for lower states in our DFT code (236 atoms): 93 s on 16 vCPUs (AMD EPYC).", "r²SCAN rough single points on the proposed forms in our DFT code, 6 runs (237 atoms): 40 to 142 s each on 16 vCPUs (AMD EPYC, AMD EPYC 9755, Intel Xeon, Intel Xeon 6975P-C).", "relaxations with a learned potential, and not DFT, 2 runs (237 atoms): 6 to 15 s each on one shared H100.", "r²SCAN relaxation in our DFT code, 6 runs (236 to 237 atoms): 11 to 29 s each on one H100.", "r²SCAN single point with a search for lower states in our DFT code (237 atoms): 10 s on one H100.", "HSE06 relaxation in our DFT code (236 atoms): 245 s on 16 vCPUs (AMD EPYC).", "HSE06 single point with a search for lower states in our DFT code (236 atoms): 29 s on one H200.", "HSE06 relaxation in our DFT code, 3 runs (237 to 473 atoms): 16 to 38 s each on one H100.", "HSE06 single point with a search for lower states in our DFT code (237 atoms): 30 s on one H100.", "HISS single point with a search for lower states in our DFT code (237 atoms): 61 s on one H100.", "HISS single point with a search for lower states in our DFT code (236 atoms): 48 s on one H200.", "TASK single point with a search for lower states in our DFT code (237 atoms): 14 s on one H100.", "TASK single point with a search for lower states in our DFT code (236 atoms): 90 s on 16 vCPUs (AMD EPYC).", "HSE06 relaxation in our DFT code (472 atoms): 36 s on one H200."]}